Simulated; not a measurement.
{"material": "amorphous SiO₂/largely crystalline HfO₂ with an oxide layer of 50% Ge and 50% V, at 3.6×10¹⁴ cations/cm²", "family": "thinner and thicker dipole layers between amorphous silica and largely crystalline hafnia", "design": {"dopant": "V", "codopant": "Ge", "share": 50, "cations": 4}, "added_cations_1e14_per_cm2": {"Ge": 1.81, "V": 1.81}, "method": "Learned potentials made this structure. NEP89 quenched the two films, and PET-MAD relaxed them, and then, with every mass set to 25 u, melted the middle of the stack at 5000 K, held it at 3200 K for 4.5 ps, cooled it to 1400 K in 9 ps and then to 100 K, and relaxed it. r²SCAN at 500 eV (PAW, Γ point, dipole correction) then relaxed it for up to 12 steps, towards 0.12 eV/Å. Atoms tagged 0 stayed where the potentials put them, and those tagged 2 moved as one body. The undoped stacks' and crystalline oxides' values were calculated beforehand in the DFT code, with the same PAW files. A threshold shift is the vacuum step of a blank, which is the same stack with a layer of HfO₂, less this stack's. The blank's layer has as many cations as this one. What HSE06 adds to the blank is taken from a blank with eight. No cell was tested for whether bonds still join the silica to the hafnia.", "check_against_measurements": "At this dose the method failed its check. With La, Al and Y, mean shifts from the blank were 0.165 V off, where predicting no shift gives 0.166, though the three came out in the measured order. From the stack with no layer, which wasn't the check's zero, they were 0.05 V off. The measured values were interpolated or scaled from other doses, and the other elements and quantities are unchecked at this one. No measured shift was compared for Ge. No measured shift was compared for V.", "limits": "There is no silicon channel, gate metal or fixed charge, and the layer was put at the interface by hand. The potentials have no explicit long-range electrostatics. PET-MAD's energies favour large dipoles more than r²SCAN's do, so it probably exaggerates differences between layers. The slab's free faces can set its gap. The melt's height is fixed by an assumed volume for each oxide, which the added thickness mostly repeats.", "note": "This is one small glass. Its step scatters from glass to glass by 0.6 to 1.2 V, depending on the layer, so only the mean of many is a prediction. A state's shares are as the DFT code divides it among the atoms, and another division would give other shares.", "zero_of_the_shifts": "The blank only adds HfO₂ to HfO₂, which should shift nothing, yet its vacuum step lies 0.21 ± 0.05 V from that of the stack with no layer, for an unknown cause. So the zero of these shifts is unsure by about that much, and those from the blank were mostly more negative than the measured ones. This layer's mean shift is negative from the blank and positive from the stack with no layer, so the calculation doesn't show which way it moves a threshold.", "threshold_shift_of_all_cells_V": {"mean": -0.14, "standard_error": 0.072, "cells": 121, "mean_from_the_stack_with_no_layer": 0.063}, "r2SCAN": {"vacuum_step_hafnia_less_silica_eV": -0.545, "slab_gap_eV": 2.304, "highest_filled_state_shares": {"O": 0.95, "Si": 0.0, "Hf": 0.04, "Ge": 0.0, "V": 0.0}, "lowest_empty_state_shares": {"O": 0.26, "Si": 0.0, "Hf": 0.03, "Ge": 0.01, "V": 0.69}, "threshold_shift_V": -0.798, "largest_force_left_eV_per_angstrom": 0.119, "dopants": {"Ge": {"effective_coordination_number": 4.38, "oxygen_bond_angstrom": 1.785, "share_of_its_oxygens_on_Si": 0.56, "share_of_its_oxygens_on_Hf": 0.56}, "V": {"effective_coordination_number": 3.56, "oxygen_bond_angstrom": 1.712, "share_of_its_oxygens_on_Si": 0.12, "share_of_its_oxygens_on_Hf": 0.62}}, "Si_O_Si_bridges": 42, "oxygens_on_one_Si": 12, "O_O_bonds": 0}, "structure_from_the_learned_potentials": {"cell_angstrom": [10.5, 10.5, 28.0], "elements": "O O O O O Si Si O Si Si Si O Si Si O O O Si O Si Si O O Si Si Si O O O O O Si O O O O O O O O Si O O O Si O O O O O O O O Si O O O Si Si O Si Si Si O Si O Si O O O O O Hf O O O Hf O Hf O O O O O O O Hf O O O Hf Hf O O O O Hf O O O O O O Hf Hf O Hf O Hf O O Hf O O Hf Hf O O Hf O Hf O Hf O Hf O Hf O O Hf O Hf O O Hf O O O O O O O Hf Hf O O O Ge O O V V Ge O O O O", "tags": "1010110000001111001011010011000100110011101000010101110010110100101101102112222212121122122122212121111111122221112221122112111222121212212112111111111111111", "positions_angstrom": [[7.564, 10.093, 12.165], [6.463, 9.793, 5.247], [8.638, 5.687, 12.386], [7.145, 3.904, 5.628], [6.302, 4.757, 12.442], [9.376, 0.663, 9.014], [5.062, 9.721, 6.085], [4.737, 3.018, 6.171], [2.286, 0.317, 6.165], [1.471, 7.931, 7.434], [6.609, 5.971, 8.52], [3.157, 4.156, 7.901], [1.383, 6.304, 11.28], [9.683, 4.496, 11.94], [1.452, 8.372, 9.023], [0.715, 4.983, 11.908], [5.326, 6.929, 8.146], [5.747, 4.28, 6.363], [2.156, 7.117, 12.472], [3.699, 2.698, 7.361], [0.582, 8.808, 10.329], [4.835, 3.44, 10.824], [3.79, 0.089, 5.529], [5.336, 3.459, 12.367], [8.681, 3.822, 6.196], [6.807, 9.943, 8.514], [9.949, 9.863, 9.822], [3.635, 1.029, 10.909], [4.597, 8.189, 5.976], [6.177, 4.528, 7.914], [0.676, 4.201, 8.54], [3.892, 2.372, 10.057], [8.748, 3.639, 7.816], [8.982, 10.395, 5.308], [0.153, 7.284, 10.793], [6.906, 5.825, 10.1], [1.889, 9.407, 6.876], [8.011, 6.479, 7.8], [9.927, 2.023, 9.681], [7.73, 0.709, 9.009], [2.146, 4.372, 9.155], [4.516, 2.015, 8.58], [4.224, 3.504, 13.506], [9.978, 0.842, 7.524], [9.97, 1.032, 5.908], [5.452, 10.163, 7.624], [8.366, 7.775, 5.485], [2.421, 3.046, 10.039], [2.732, 6.909, 7.182], [1.287, 9.396, 11.726], [0.962, 0.732, 5.301], [0.285, 9.74, 16.386], [5.09, 9.436, 11.739], [1.415, 8.46, 13.112], [9.45, 2.54, 5.549], [2.49, 1.681, 7.038], [6.838, 7.491, 12.043], [7.912, 9.303, 5.826], [6.63, 8.996, 11.446], [6.686, 8.981, 9.811], [9.066, 6.73, 6.54], [7.145, 5.943, 11.696], [4.341, 6.862, 6.836], [4.889, 5.607, 5.931], [9.22, 9.921, 15.925], [9.337, 5.275, 5.858], [9.776, 3.522, 9.069], [3.955, 0.378, 13.795], [0.046, 7.358, 6.87], [2.3, 5.735, 10.04], [9.21, 4.244, 10.414], [7.828, 9.237, 7.46], [9.542, 9.397, 21.213], [1.664, 2.99, 14.958], [6.912, 2.766, 17.738], [0.155, 0.648, 20.933], [6.874, 7.647, 22.304], [5.722, 2.397, 22.743], [4.283, 2.396, 21.223], [2.914, 9.389, 22.686], [6.176, 7.768, 17.695], [0.47, 5.898, 22.749], [4.036, 9.289, 16.466], [5.723, 5.901, 22.743], [4.176, 1.576, 16.32], [9.255, 6.41, 18.994], [6.874, 4.148, 22.309], [2.913, 5.892, 22.697], [10.324, 9.346, 19.108], [0.156, 4.146, 20.936], [9.54, 2.398, 21.216], [7.503, 3.862, 16.064], [2.877, 0.646, 20.738], [5.403, 4.146, 20.927], [2.914, 2.388, 22.702], [10.168, 7.02, 16.761], [9.541, 5.898, 21.212], [4.264, 2.612, 19.044], [0.471, 2.395, 22.753], [9.442, 2.0, 19.085], [0.279, 5.314, 14.604], [7.983, 5.819, 15.629], [6.394, 10.492, 14.942], [4.058, 0.729, 18.139], [5.277, 4.21, 18.081], [9.74, 3.293, 13.063], [9.541, 6.92, 14.925], [5.404, 7.644, 20.918], [4.285, 5.894, 21.222], [2.88, 7.634, 20.737], [8.161, 2.401, 22.681], [0.477, 7.37, 18.588], [4.051, 9.377, 19.147], [1.339, 5.691, 18.984], [1.622, 7.643, 22.322], [1.621, 4.142, 22.329], [8.13, 4.147, 20.724], [8.419, 8.52, 15.812], [2.214, 3.984, 18.819], [8.13, 0.652, 20.724], [6.871, 0.648, 22.306], [7.025, 5.175, 17.913], [7.922, 6.848, 17.534], [8.162, 9.398, 22.674], [7.563, 0.942, 13.7], [8.807, 0.324, 17.254], [4.293, 7.755, 18.151], [2.878, 4.135, 20.745], [0.472, 9.395, 22.75], [4.287, 9.394, 21.215], [3.259, 4.228, 17.143], [1.623, 0.644, 22.324], [5.96, 0.251, 18.168], [0.158, 7.648, 20.928], [7.595, 1.172, 18.633], [5.723, 9.397, 22.736], [8.162, 5.901, 22.676], [5.913, 1.828, 12.428], [8.132, 7.645, 20.721], [2.229, 7.813, 17.359], [2.168, 0.095, 17.48], [5.401, 0.648, 20.921], [3.699, 3.192, 15.418], [0.264, 0.642, 18.3], [10.432, 8.114, 13.643], [5.077, 8.331, 14.215], [9.189, 0.347, 14.62], [2.077, 9.242, 16.287], [4.359, 5.836, 18.978], [1.447, 2.252, 18.587], [0.124, 3.644, 14.65], [4.836, 9.723, 14.896], [4.624, 0.521, 12.207], [2.202, 8.98, 14.488], [7.307, 2.738, 14.498], [5.453, 4.176, 16.047], [9.588, 3.328, 15.935]]}, "structure_after_r2SCAN": {"cell_angstrom": [10.5, 10.5, 28.0], "elements": "O O O O O Si Si O Si Si Si O Si Si O O O Si O Si Si O O Si Si Si O O O O O Si O O O O O O O O Si O O O Si O O O O O O O O Si O O O Si Si O Si Si Si O Si O Si O O O O O Hf O O O Hf O Hf O O O O O O O Hf O O O Hf Hf O O O O Hf O O O O O O Hf Hf O Hf O Hf O O Hf O O Hf Hf O O Hf O Hf O Hf O Hf O Hf O O Hf O Hf O O Hf O O O O O O O Hf Hf O O O Ge O O V V Ge O O O O", "tags": "1010110000001111001011010011000100110011101000010101110010110100101101102112222212121122122122212121111111122221112221122112111222121212212112111111111111111", "positions_angstrom": [[7.476, 10.048, 12.092], [6.463, 9.793, 5.247], [8.566, 5.658, 12.411], [7.145, 3.904, 5.628], [6.198, 4.756, 12.38], [9.355, 0.669, 9.005], [5.062, 9.721, 6.085], [4.737, 3.018, 6.171], [2.286, 0.317, 6.165], [1.471, 7.931, 7.434], [6.609, 5.971, 8.52], [3.157, 4.156, 7.901], [1.344, 6.276, 11.202], [9.632, 4.482, 11.897], [1.441, 8.37, 9.01], [0.655, 4.989, 11.883], [5.326, 6.929, 8.146], [5.747, 4.28, 6.363], [2.19, 7.099, 12.311], [3.699, 2.698, 7.361], [0.509, 8.771, 10.276], [4.811, 3.442, 10.739], [3.79, 0.089, 5.529], [5.305, 3.404, 12.284], [8.681, 3.822, 6.196], [6.807, 9.943, 8.514], [9.886, 9.832, 9.767], [3.559, 1.002, 10.858], [4.597, 8.189, 5.976], [6.177, 4.528, 7.914], [0.676, 4.201, 8.54], [3.854, 2.353, 10.038], [8.748, 3.639, 7.816], [8.982, 10.395, 5.308], [0.092, 7.229, 10.697], [6.911, 5.834, 10.087], [1.889, 9.407, 6.876], [8.011, 6.479, 7.8], [9.903, 2.027, 9.685], [7.709, 0.72, 9.003], [2.144, 4.351, 9.142], [4.516, 2.015, 8.58], [4.109, 3.378, 13.327], [9.978, 0.842, 7.524], [9.97, 1.032, 5.908], [5.452, 10.163, 7.624], [8.366, 7.775, 5.485], [2.383, 3.024, 10.022], [2.732, 6.909, 7.182], [1.167, 9.349, 11.674], [0.962, 0.732, 5.301], [0.131, 9.534, 16.081], [4.981, 9.394, 11.672], [1.367, 8.359, 12.999], [9.45, 2.54, 5.549], [2.49, 1.681, 7.038], [6.761, 7.465, 12.039], [7.912, 9.303, 5.826], [6.528, 8.954, 11.412], [6.649, 8.954, 9.782], [9.066, 6.73, 6.54], [7.066, 5.925, 11.684], [4.341, 6.862, 6.836], [4.889, 5.607, 5.931], [9.123, 9.8, 15.506], [9.337, 5.275, 5.858], [9.774, 3.527, 9.062], [3.918, 0.547, 13.766], [0.046, 7.358, 6.87], [2.286, 5.717, 9.994], [9.166, 4.282, 10.366], [7.828, 9.237, 7.46], [9.217, 8.967, 20.918], [1.478, 2.756, 14.734], [6.662, 2.353, 17.469], [-0.171, 0.217, 20.638], [6.548, 7.216, 22.009], [5.397, 1.967, 22.448], [3.957, 1.965, 20.928], [2.589, 8.958, 22.39], [5.872, 7.351, 17.409], [0.144, 5.467, 22.454], [3.836, 9.029, 16.324], [5.397, 5.47, 22.448], [3.963, 1.107, 16.163], [9.052, 5.908, 18.771], [6.549, 3.717, 22.014], [2.587, 5.462, 22.402], [9.952, 8.947, 18.821], [-0.17, 3.715, 20.641], [9.214, 1.967, 20.92], [7.304, 3.614, 15.88], [2.552, 0.215, 20.443], [5.077, 3.715, 20.632], [2.588, 1.957, 22.407], [9.636, 6.95, 16.582], [9.215, 5.467, 20.917], [3.969, 2.174, 18.786], [0.145, 1.964, 22.458], [9.14, 1.594, 18.828], [0.033, 5.12, 14.616], [7.709, 5.58, 15.494], [6.376, 10.745, 14.91], [3.843, 0.245, 18.005], [5.006, 3.732, 17.827], [9.647, 3.2, 12.906], [9.184, 6.78, 14.646], [5.078, 7.213, 20.622], [3.96, 5.463, 20.927], [2.554, 7.203, 20.442], [7.836, 1.971, 22.386], [0.18, 7.014, 18.313], [3.8, 8.884, 18.892], [1.107, 5.325, 18.536], [1.297, 7.212, 22.027], [1.295, 3.712, 22.034], [7.805, 3.717, 20.429], [8.255, 8.516, 15.078], [1.954, 3.612, 18.493], [7.804, 0.221, 20.429], [6.546, 0.218, 22.011], [6.745, 4.758, 17.734], [7.627, 6.435, 17.44], [7.836, 8.968, 22.378], [7.533, 0.984, 13.508], [8.6, 0.006, 16.913], [3.991, 7.295, 17.849], [2.552, 3.705, 20.45], [0.146, 8.965, 22.455], [3.962, 8.963, 20.92], [3.06, 3.745, 16.83], [1.297, 0.213, 22.029], [5.743, -0.228, 17.854], [-0.167, 7.218, 20.633], [7.35, 0.748, 18.306], [5.397, 8.967, 22.441], [7.837, 5.471, 22.381], [5.868, 1.763, 12.238], [7.807, 7.215, 20.426], [1.945, 7.465, 17.014], [1.929, -0.294, 17.414], [5.075, 0.217, 20.626], [3.522, 2.717, 15.132], [-0.008, 0.27, 18.057], [10.463, 7.802, 13.543], [5.091, 8.651, 14.142], [9.205, 0.431, 14.364], [1.919, 8.993, 16.08], [4.049, 5.376, 18.68], [1.071, 1.961, 18.238], [-0.064, 3.456, 14.553], [4.81, 9.944, 14.994], [4.55, 0.486, 12.149], [2.136, 8.983, 14.294], [7.212, 2.836, 14.103], [5.252, 3.707, 15.806], [9.368, 3.044, 15.794]]}, "run_times": ["melt and quench of 2 cells with the learned potential PET-MAD, 64 runs (157 atoms): 1,964 to 4,456 s each on 4 vCPUs (AMD EPYC, Intel Xeon).", "r²SCAN relaxation, 128 runs (157 atoms): 90 to 927 s each on 16 vCPUs (AMD EPYC, Intel Xeon).", "HSE06 single point, 4 runs (157 atoms): 409 to 701 s each on 16 vCPUs (AMD EPYC)."]}